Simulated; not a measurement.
{"formula": "LiTaO3", "space_group": "R3c", "property": "a dopant's or impurity's charge states, levels and formation energy", "of": {"defect": "In on Li's site"}, "series": ["Guests on Li's site in LiTaO3 (R3c)", "In on Li's site in different crystals"], "results": {"r²SCAN": {"method": {"name": "r²SCAN supercell at one k-point, searched from several starting structures in PBEsol, corrected for its size, and set against HSE06's band edges, with the energies of the states that are stable or nearly so from a larger supercell of 190 atoms", "program": "VASP 6.6.1 for the supercells and the alignment of the band edges, and our DFT code for the host's permittivities, gap in HSE06 and competing phases, with our own scripts for the search, the relaxations and the size correction", "known_error": "As it's run here, against 16 measured levels of s and p elements on a site (12 in Si or Ge), this method was 0.09 eV off on average, or 7% of the gap (34% at worst), where guessing mid-gap is 31% off. That passed our mark. It gave no value for 2 more. The tests of the method as it's run here weren't blind: the calculation, and our rules for which values count, were refined after results on those cases had been seen, though nothing was fitted to them. Formation energies were checked only for 8 interstitial 3d metals in Si, and were 0.43 eV (16%) from measured ones on average, and mostly too low.", "formation_energies": "They are VASP's, all lowered by 0.12 eV, which is our DFT code's difference from it on single points at a charge of +2, each with its own elements. That is because VASP's PAW files here are lighter."}, "values": {"host_band_gap_in_HSE06_eV": 5.44, "stable_charges": [2, 1, 0], "further_charges_may_be_stable": true, "transition_levels": [{"charges": "+2/+1", "rests_on": "the carrier's orbital in the distorted cell without it, which avoids self-interaction", "above_valence_band_eV": 4.98, "below_conduction_band_eV": 0.46, "kind": "electron localised at the defect"}, {"charges": "+1/0", "rests_on": "the carrier's orbital in the distorted cell without it, which avoids self-interaction", "above_valence_band_eV": 5.08, "below_conduction_band_eV": 0.36}], "formation_energy_with_fermi_level_at_valence_band_top_eV": {"+2": -6.68, "+1": -1.7, "0": 3.38}, "formation_energy_with_fermi_level_in_mid_gap_eV": -1.25, "growth_for_these_energies": {"favours_the_defect": "most", "chemical_potentials_from_elements_at_0_K_eV": {"In": 0.0, "Li": -2.22}, "in_equilibrium_with": ["elemental In", "solid InTaO₄ from the Materials Project", "solid LiTa₃O₈ from the Materials Project"]}, "unpaired_electrons": {"+2": 0, "+1": 1, "0": 0}}, "bader_charges": {"method": "Bader's partition of r²SCAN's density in our DFT code, on VASP's structures and spins, in units of e. They are usually much smaller than formal charges.", "by_the_cell's_charge": {"+2": {"guest": 2.0, "atom_that_it_replaces": 0.91, "nearest_neighbours": [{"element": "O", "count": 6, "mean_charge": -1.32, "in_the_perfect_crystal": -1.32}]}, "0": {"guest": 0.95, "atom_that_it_replaces": 0.91, "nearest_neighbours": [{"element": "O", "count": 6, "mean_charge": -1.3, "in_the_perfect_crystal": -1.32}]}}}, "second_code": {"method": "Our DFT code repeated the stable states in r²SCAN as single points on VASP's structures and spins, with its own PAW files and its own energies of the elements. It then searched each for a lower electronic state, with the spin free and the atoms held. The structures, the band edges, any change in a larger supercell and any hydrogen-like estimate are taken from the first calculation, so those aren't checked. For a localised carrier only the closed shell at its structure was repeated, since its energy is taken from that.", "levels_above_valence_band": {"(+2/+1)": {"VASP_eV": 4.98, "dft_eV": 4.99, "difference_as_percent_of_the_gap": 0.2}, "(+1/0)": {"VASP_eV": 5.08, "dft_eV": 5.11, "difference_as_percent_of_the_gap": 0.6}}, "formation_energy_from_the_elements_in_mid_gap": {"VASP_eV": 1.09, "dft_eV": 0.97, "difference_as_percent": -11.3}, "search_by_charge": {"+2": "It found no state more than 0.05 eV lower.", "0": "It found no state more than 0.05 eV lower."}}}, "HSE06": {"method": {"name": "HSE06 supercell at one k-point, with the atoms relaxed from where r²SCAN left them after a search in PBEsol, and corrected for its size, with r²SCAN's changes of energy in a larger supercell of 190 atoms", "program": "Our DFT code, after the semilocal runs in VASP 6.6.1, with our own scripts for the search, the relaxations and the size correction", "known_error": "As it's run here, against 18 measured levels of s and p elements on a site (13 in Si or Ge), this method was 0.08 eV off on average, or 9% of the gap (36% at worst), and mostly too high, where guessing mid-gap is 32% off. That passed our mark. The tests of the method as it's run here weren't blind: the calculation, and our rules for which values count, were refined after results on those cases had been seen, though nothing was fitted to them."}, "values": {"host_band_gap_eV": 5.43, "stable_charges": null, "transition_levels": [{"charges": "+2/0", "above_valence_band_eV": null, "below_conduction_band_eV": null}]}}, "DD-RSH-CAM": {"method": {"name": "DD-RSH-CAM supercell at one k-point, with the atoms relaxed from where r²SCAN left them after a search in PBEsol, and corrected for its size, with r²SCAN's changes of energy in a larger supercell of 190 atoms", "program": "Our DFT code, after the semilocal runs in VASP 6.6.1, with our own scripts for the search, the relaxations and the size correction", "known_error": "As it's run here, against 16 measured levels of s and p elements on a site (13 in Si or Ge), this method was 0.10 eV off on average, or 10% of the gap (42% at worst), and mostly too high, where guessing mid-gap is 31% off. That passed our mark. It gave no value for 2 more. The tests of the method as it's run here weren't blind: the calculation, and our rules for which values count, were refined after results on those cases had been seen, though nothing was fitted to them."}, "values": {"host_band_gap_eV": 6.54, "stable_charges": [2, 0], "further_charges_may_be_stable": true, "transition_levels": [{"charges": "+2/0", "above_valence_band_eV": 5.92, "below_conduction_band_eV": 0.62}]}}}, "formation_energy_from_the_elements_in_mid_gap": {"about": "The guest comes from its element at 0 K, and any atom that it replaces returns to its own, so no compound limits their chemical potentials. The Fermi level is in the middle of HSE06's gap, and each method has its own lowest charge there. The elements have r²SCAN's structures and magnetic orders in each method, but for weak moments and moves worth under 0.05 eV, and any change that r²SCAN found in a larger supercell is added in each. Unless it's noted otherwise, the r²SCAN and rev-vdW-DF2 values are VASP's, shifted by our DFT code's difference from it on single points in r²SCAN. The HSE06 value comes from the same code and supercells as its levels, with no dispersion forces. The rev-vdW-DF2 value comes from single points in VASP on r²SCAN's structures and spins, at each charge within 0.5 eV of the lowest in r²SCAN. HSE06's and rev-vdW-DF2's formation energies haven't been checked against measurements.", "r²SCAN": {"program": "VASP, shifted towards our DFT code", "charge": 2, "energy_eV": 0.97}, "HSE06": {"program": "our DFT code", "charge": 2, "energy_eV": 1.08, "by_charge_with_fermi_level_at_valence_band_top_eV": {"+2": -4.34}}, "rev-vdW-DF2": {"program": "VASP, shifted towards our DFT code", "charge": 2, "energy_eV": 1.42}, "agreement": {"on_the_sign": "they agree", "spread_eV": 0.45, "spread_as_percent_of_the_mean_size": 39}}, "explaining_quantities": {"about": "These are for the first supercell, and the charges that came out stable, except those whose energy is only an estimate. Each functional relaxes from the last one's structure, and stops once it's predicted to gain under 8 meV more (16 in r²SCAN, after its first step), so distances may be a few hundredths of an Å off its own minimum, or still the last one's. One k-point can split bonds that should be equal, by as much as 6% for a soft centre in a narrow gap, and so a splitting of that size doesn't show a real distortion. A guest's move off its site may be false too. Orbitals are Kohn–Sham ones at the supercell's one k-point, which misses the band edges, and count from that functional's own valence-band top with no correction for the cell's charge, so they aren't transition levels. The nearest atoms needn't all be bonded.", "host_band_edges_on_r²SCAN's_structure_with_the_mean_potentials_aligned": {"r²SCAN": {"valence_band_top_eV": 0.0, "conduction_band_bottom_eV": 4.33}, "HSE06": {"valence_band_top_eV": -0.72, "conduction_band_bottom_eV": 4.71}}, "host_static_permittivity_in_r²SCAN_principal_values": [34.2, 39.5, 39.5], "r²SCAN": {"moments_and_shares": "within VASP's atomic spheres", "nearest_atoms_of_the_replaced_atom_Å": {"O": [2.03, 2.03, 2.03, 2.27, 2.28, 2.28]}, "by_charge": {"+2": {"nearest_atoms_Å": {"O": [2.07, 2.07, 2.08, 2.26, 2.27, 2.27]}, "guest_off_its_site_Å": 0.08, "largest_move_of_a_host_atom_Å": 0.14, "the_cell's_moment_μB": 0, "highest_filled_orbital": {"eV": -0.06, "percent_on_the_guest": 1}, "lowest_empty_orbital": {"eV": 4.43, "percent_on_the_guest": 0}}, "+1": {"nearest_atoms_Å": {"O": [2.08, 2.09, 2.09, 2.22, 2.27, 2.28]}, "guest_off_its_site_Å": 0.05, "largest_move_of_a_host_atom_Å": 0.15, "percent_of_the_trapped_carrier_on_the_guest": 0}, "0": {"nearest_atoms_Å": {"O": [2.29, 2.3, 2.3, 2.64, 2.64, 2.66]}, "guest_off_its_site_Å": 0.46, "largest_move_of_a_host_atom_Å": 0.36, "the_cell's_moment_μB": 0, "highest_filled_orbital": {"eV": 3.83, "percent_on_the_guest": 48}, "lowest_empty_orbital": {"eV": 4.45, "percent_on_the_guest": 0}}}}, "HSE06": {"moments_and_shares": "Hirshfeld's and Voronoi's, in our DFT code", "nearest_atoms_of_the_replaced_atom_Å": {"O": [2.04, 2.04, 2.05, 2.28, 2.28, 2.29]}, "by_charge": {"+2": {"is_settled": false, "nearest_atoms_Å": {"O": [2.08, 2.08, 2.08, 2.25, 2.26, 2.26]}, "guest_off_its_site_Å": 0.05, "largest_move_of_a_host_atom_Å": 0.13, "the_cell's_moment_μB": 0, "highest_filled_orbital": {"eV": -0.08, "percent_on_the_guest": 0}, "lowest_empty_orbital": {"eV": 5.58, "percent_on_the_guest": 0}}, "0": {"is_settled": false, "nearest_atoms_Å": {"O": [2.32, 2.33, 2.33, 2.66, 2.67, 2.68]}, "guest_off_its_site_Å": 0.46, "largest_move_of_a_host_atom_Å": 0.38, "the_cell's_moment_μB": 0, "highest_filled_orbital": {"eV": 4.14, "percent_on_the_guest": 45}, "lowest_empty_orbital": {"eV": 5.58, "percent_on_the_guest": 0}}}}, "DD-RSH-CAM": {"moments_and_shares": "Hirshfeld's and Voronoi's, in our DFT code", "nearest_atoms_of_the_replaced_atom_Å": {"O": [2.06, 2.06, 2.06, 2.28, 2.29, 2.3]}, "by_charge": {"+2": {"nearest_atoms_Å": {"O": [2.08, 2.09, 2.09, 2.25, 2.25, 2.25]}, "guest_off_its_site_Å": 0.03, "largest_move_of_a_host_atom_Å": 0.12, "the_cell's_moment_μB": 0, "highest_filled_orbital": {"eV": -0.07, "percent_on_the_guest": 0}, "lowest_empty_orbital": {"eV": 6.71, "percent_on_the_guest": 0}}, "0": {"nearest_atoms_Å": {"O": [2.33, 2.34, 2.34, 2.65, 2.66, 2.67]}, "guest_off_its_site_Å": 0.43, "largest_move_of_a_host_atom_Å": 0.37, "the_cell's_moment_μB": 0, "highest_filled_orbital": {"eV": 4.62, "percent_on_the_guest": 46}, "lowest_empty_orbital": {"eV": 6.71, "percent_on_the_guest": 0}}}}}, "structure": {"host": {"relaxed_in": "r²SCAN", "relaxed_by": "our DFT code", "cell": {"a": 5.137, "c": 13.801}, "sites": [["Li", "6a", 0, 0, 0], ["Ta", "6a", 0, 0, 0.2171], ["O", "18b", 0.0471, 0.3436, 0.286]], "starting_structure": "a measured one from the Crystallography Open Database"}, "defect_in_r²SCAN": {"supercell_vectors_Å": [[5.137, -8.898, 0.0], [-5.137, -8.898, 0.0], [-5.137, -2.966, -9.201]], "the_16_nearest_atoms_from_the_guest_by_charge_Å": {"+2": [["O", -0.93, -1.74, -0.63], ["O", 1.97, 0.06, -0.63], ["O", -1.04, 1.68, -0.63], ["O", 0.6, -1.43, 1.65], ["O", 0.94, 1.23, 1.65], ["O", -1.54, 0.21, 1.65], ["Ta", 0.0, 0.0, 3.12], ["Ta", -0.02, -3.1, 0.76], ["Ta", 2.69, 1.54, 0.76], ["Ta", -2.68, 1.56, 0.76], ["O", -3.19, 0.04, -0.57], ["O", 1.57, -2.79, -0.56], ["O", 1.63, 2.75, -0.56], ["O", 1.0, -1.31, -2.84], ["O", -1.63, -0.21, -2.85], ["O", 0.64, 1.53, -2.85]], "+1": [["O", -1.07, 1.66, -0.67], ["O", 1.98, 0.04, -0.66], ["O", -0.95, -1.75, -0.65], ["O", 0.88, 1.19, 1.65], ["O", -1.57, 0.17, 1.64], ["O", 0.59, -1.47, 1.64], ["Ta", 0.01, -0.01, 3.09], ["Ta", 2.69, 1.53, 0.72], ["Ta", -2.68, 1.54, 0.75], ["Ta", -0.03, -3.11, 0.74], ["O", 1.58, 2.74, -0.58], ["O", 1.56, -2.81, -0.59], ["O", -3.22, 0.02, -0.59], ["O", 0.62, 1.51, -2.88], ["O", 0.99, -1.33, -2.87], ["O", -1.65, -0.23, -2.88]], "0": [["O", -1.1, -1.99, -0.24], ["O", 2.28, 0.07, -0.26], ["O", -1.19, 1.96, -0.24], ["O", 0.98, 1.27, 2.09], ["O", 0.6, -1.49, 2.1], ["O", -1.6, 0.22, 2.11], ["O", 1.03, -1.34, -2.48], ["O", 0.64, 1.58, -2.48], ["O", -1.69, -0.23, -2.48], ["O", 1.57, -2.76, -0.18], ["O", -3.18, 0.03, -0.19], ["O", 1.61, 2.76, -0.17], ["Ta", 2.65, 1.52, 1.15], ["Ta", -0.02, -3.05, 1.15], ["Ta", -2.65, 1.53, 1.15], ["Ta", 2.67, -1.55, -1.21]]}}}, "notes": {"on all the methods": ["Charges from +2 to 0 were calculated, in a supercell of 80 atoms whose images lie 10.3 Å apart. There, at one mean-value k-point, away from Γ, VASP relaxed 31 defect structures with PBEsol, and then, with r²SCAN, the best at each charge that the defect held. A relaxation stops, often at its first step in the second functional, once it is predicted to gain under 4 meV more in the first or 8 meV in the second (16 after its first step), and that gain is counted. One that runs out of steps may have up to 50 meV left. The size correction (after Kumagai and Oba) uses a static permittivity of 34 to 39 by axis. Of the structures in PBEsol, 16 began from random distortions, at charges of +2 and 0. Where PBEsol left other forms near the best there, the lowest few were relaxed in r²SCAN too. Last, two in PBEsol began from the best structure of a nearby charge. That stage found no clearly lower state that is counted. Since the first supercell's size can decide between close structures, one more of them, at a charge of 0, was relaxed in r²SCAN in a larger one too. No clearly lower state came of that.", "No run was made at a negative charge, since the search stops where PBEsol shows no level of the defect's own for more electrons, so such a state isn't ruled out.", "Only the nearest neighbours are listed, so longer bonds may be left out.", "Every value leaves out spin–orbit coupling, which in r²SCAN narrows the host's gap by 0.12 eV (3%).", "The host was relaxed with its symmetry kept. On a coarser k-mesh that both codes took, VASP's gap with the supercell's PAW files differs from our DFT code's in HSE06 by −0.098 eV (−1.8%), and in DD-RSH-CAM by −0.198 eV (−3.0%). The conduction-band bottom is set by our DFT code's gap, so depths below it from VASP's cells would change by as much against VASP's own.", "DD-RSH-CAM's share of exact exchange comes from the electronic permittivity in r²SCAN, and wasn't made self-consistent. Fitted to the screening in the random-phase approximation on r²SCAN's bands, its inverse range is 1.42 Å⁻¹.", "The search can still miss a lower structure. In 91 settled defects of a random sample, twelve further random starting structures at each charge that they held lowered the least energy at some Fermi level by over 0.1 eV in 11, in r²SCAN's first supercell. The median of those falls was 0.4 eV (17% of the gap), and the largest 1.9 eV. Counting unstable charges too, 27 of 424 states fell by over 0.1 eV. This record's values include no such further random structures.", "To scale any error here, 0.1 eV is 1.8% of this crystal's gap in HSE06. The tests and other runs of ours that the methods' notes cite mostly used earlier builds of the programs."], "on r²SCAN": ["Aligned by the mean electrostatic potential, HSE06's valence-band top lies 0.72 eV below r²SCAN's, and its conduction-band bottom 0.38 eV above r²SCAN's, whose gap is 4.33 eV with the supercell's settings. Unless it is said below, a deep level stays put while those edges move, so its depth changes by that edge's shift.", "With r²SCAN, VASP also relaxed the states that are stable or nearly so in a larger supercell, of 190 atoms whose images lie 13.7 Å apart, and corrected them likewise. That changed their energies by +0.07 eV at +2, −0.07 eV at +1 with the electron trapped and −0.16 eV at 0. The results include those changes, while the structures are the first cell's. Any other charge takes the change of the nearest one that was repeated without a trapped carrier. Counting from the valence-band top, the first cell alone gave (+2/+1) at 5.12 eV; (+1/0) at 5.17 eV. A still larger cell might move (+2/+1) by up to as much again, either way.", "At the level (+2/+1) the electron is localised on a single Ta (one with 6 O neighbours). Its energy is taken from the orbital that it fills, in the distorted cell with that orbital empty, since r²SCAN would spread it out, and moves with the conduction-band bottom from r²SCAN to HSE06.", "At a charge of +2, it has 6 O at 2.07 to 2.27 Å, where Li had 6 O at 2.04 to 2.28 Å. At a charge of 0, it has 6 O at 2.29 to 2.66 Å, where Li had 6 O at 2.04 to 2.28 Å, and lies 0.5 Å off the site. At a charge of +1 the defect has the localised electron. 52% of its orbital is on one Ta, with 26% in all on three more Ta nearby. The first Ta's 6 bonds to O, of 1.88 to 2.15 Å, change by between −0.01 and +0.08 Å.", "That relaxation includes its change of −0.21 eV from the first supercell to the larger one in r²SCAN, since that cell changed the two charges' energies unequally. Of the first supercell's 0.65 eV, 0.35 eV is the correction for the cell's size, mostly for the ions' polarisation beyond it. The motion and its forces are only those within the cell. By the forces that set off that motion, the phonons' mean energy is 89 meV, and so the Huang–Rhys factor is 5.0. That makes the band 0.47 eV wide at half its height in the cold, and 0.48 eV at 300 K. The two states' parabolas cross 11.7 eV up, which is the classical barrier to capture without light. Any error in HSE06's gap passes into these energies. Stiff modes rule the phonons' mean energy, so the Huang–Rhys factor is a lower bound. The hole is taken from its band's edge, though by this method it first traps itself in this crystal, by 0.79 eV, which would lower the zero-phonon line by as much. In our tests of an earlier version of this method in GaN, emission peaks were 0.15 to 0.9 eV too low, or 4 to 26% of its gap.", "O₂ is taken as no richer than at 1000 K and 1 bar, and all else is at 0 K. With the Fermi level less than 3.34 eV above the valence-band top its energy is below zero, so it would form until it had pushed the Fermi level back.", "The charge +1 is stable by only 0.05 eV, which is within this method's error, so it may not be stable at all. In such a compound of Ta, HSE06's gap may be too wide as well as too narrow, and the levels' depths err with it. The edges' error also passes into the formation energies of charged states, and of those with a shallow or localised carrier.", "The chemical potentials rest on energies at 0 K in r²SCAN, by our DFT code, of the elements, the host and any competing phases, each relaxed within its symmetry and searched for lower magnetic states in small cells. Those phases were picked from lists of known and predicted crystals by earlier calculations and learned potentials' estimates, so one may have been missed. Unmeasured cells that seem to be only the host with a little of the guest weren't counted."], "on HSE06": ["Our DFT code then relaxed the perfect cell and three of the defect's structures in HSE06, on the same lattice. The perfect cell's atoms moved by up to 0.02 Å, which gained 0.08 eV, and the defect's structures were given the same moves beforehand. The valence-band top and the gap of 5.43 eV are HSE06's by our DFT code for the crystal's own cell, whose atoms were relaxed likewise, but on a k-mesh and with its symmetry kept. That narrowed the gap by 0.01 eV.", "At each structure's end our DFT code searched for a lower electronic state, with the net spin free. The atoms were held in that search, so it can miss a state that is lower only once they have moved. For the states that count it found none more than 0.03 eV lower.", "With r²SCAN, VASP also relaxed the states that are stable or nearly so in a larger supercell, of 190 atoms whose images lie 13.7 Å apart, and corrected them likewise. That changed their energies by +0.07 eV at +2, −0.07 eV at +1 and −0.16 eV at 0. HSE06 wasn't run in that cell, and its energies at those charges are given the same changes. A still larger cell might move a level by up to as much again, either way. Any other charge takes the change of the nearest one that was repeated without a trapped carrier. Where its own electron is spread and not trapped, that state takes the change of the one without it.", "As the Fermi level rises through the gap, the defect's charge seems to go from +2 to 0. (+2/0) isn't settled: at a charge of +1, the study in r²SCAN, with self-interaction taken out, traps its electron, and the hybrid binds it less than that study does, and by under 0.6 eV if at all, starting from a structure from that study. Whatever that state's energy, the charges +2 and 0 cross 5.08 eV above the valence-band top and 0.35 eV below the conduction-band bottom. The charge of 0 may not be stable at all, since the state at a charge of +1 may lie lower. No negative state was found to be stable in the gap.", "That study's energy at a charge of +1 isn't plain r²SCAN's, whose self-interaction tends to spread a carrier. The trapped electron's energy is taken from its orbital, as calculated in the same structure without that carrier.", "At a charge of +2, it has 6 O at 2.08 to 2.26 Å, where Li had 6 O at 2.05 to 2.29 Å. At a charge of 0, it has 6 O at 2.32 to 2.68 Å, where Li had 6 O at 2.05 to 2.29 Å, and lies 0.5 Å off the site.", "The defect's own relaxation in HSE06 gained 0.02 eV at +2 and 0.03 eV at 0. With self-interaction taken out, the study in r²SCAN traps an electron 0.46 eV from the conduction-band bottom, at a charge of +1. Methods can differ by half an eV or more on such a carrier, even on one structure.", "These further numbers aren't settled. A state at a charge of +1 isn't counted, since a carrier is bound less than in r²SCAN with its self-interaction taken out. If it is counted, then by HSE06's own states, at +2, +1 and 0, the metastable (+2/+1) lies 0.06 eV below the conduction-band bottom. The energy of so spread an electron depends on the cell. At its one k-point, the perfect crystal's lowest empty level lies 0.20 eV above the conduction-band bottom, and the electron gains up to 0.16 eV by exchange with itself.", "In such a compound of Ta, HSE06's gap may be too wide as well as too narrow, and the levels' depths err with it."], "on DD-RSH-CAM": ["Our DFT code then relaxed the perfect cell and three of the defect's structures in DD-RSH-CAM, on the same lattice. The perfect cell's atoms moved by up to 0.04 Å, which gained 0.30 eV, and the defect's structures were given the same moves beforehand. The valence-band top and the gap of 6.54 eV are DD-RSH-CAM's by our DFT code for the crystal's own cell, whose atoms were relaxed likewise, but on a k-mesh and with its symmetry kept. That narrowed the gap by 0.01 eV. DD-RSH-CAM's share of exact exchange falls from 100% at short range to 22% at long range, which is the inverse of the crystal's electronic permittivity, and is half way between at 0.3 Å. Where a band edge is made of d levels whose shell isn't full, DD-RSH-CAM's gap can be far too wide: by 1 to 3 eV in the monoxides from MnO to NiO (Liu et al., 2020, J. Phys.: Condens. Matter 32, 015502). In our tests it is 0.7 eV too wide in TiO₂, whose shell is empty, and in LiCoO₂, whose cobalt has no moment, it is 6.5 eV where HSE06 gives 4.2.", "At each structure's end our DFT code searched for a lower electronic state, with the net spin free. The atoms were held in that search, so it can miss a state that is lower only once they have moved. For the states that count it found none more than 0.03 eV lower.", "With r²SCAN, VASP also relaxed the states that are stable or nearly so in a larger supercell, of 190 atoms whose images lie 13.7 Å apart, and corrected them likewise. That changed their energies by +0.07 eV at +2, −0.07 eV at +1 and −0.16 eV at 0. DD-RSH-CAM wasn't run in that cell, and its energies at those charges are given the same changes. A still larger cell might move a level by up to as much again, either way. Any other charge takes the change of the nearest one that was repeated without a trapped carrier. Where its own electron is spread and not trapped, that state takes the change of the one without it.", "As the Fermi level rises through the gap, the defect's charge goes from +2 to 0. (+2/0) lies 5.92 eV above the valence-band top and 0.62 eV below the conduction-band bottom. It takes more than one electron at once, but there the charge +1 lies 0.06 eV higher, so near that a negative U isn't shown. No negative state was found to be stable in the gap.", "That puts (+2/+1) 0.46 eV and (+1/0) 0.36 eV below HSE06's conduction-band bottom. That study's energy at a charge of +1 isn't plain r²SCAN's, whose self-interaction tends to spread a carrier. The trapped electron's energy is taken from its orbital, as calculated in the same structure without that carrier.", "At a charge of +2, it has 6 O at 2.08 to 2.25 Å, where Li had 6 O at 2.06 to 2.29 Å. At a charge of 0, it has 6 O at 2.33 to 2.67 Å, where Li had 6 O at 2.06 to 2.29 Å, and lies 0.4 Å off the site.", "The defect's own relaxation in DD-RSH-CAM gained 0.06 eV at +2, 0.10 eV at +1 and 0.05 eV at 0. With self-interaction taken out, the study in r²SCAN traps an electron 0.46 eV from the conduction-band bottom, at a charge of +1. Methods can differ by half an eV or more on such a carrier, even on one structure.", "The following capture's numbers are only for information, and aren't settled, since one of its two states isn't counted as stable. At a charge of 0 the defect can capture a hole from the valence-band top, which frees 5.86 eV. The atoms then move, by 5.8 amu^½ Å in mass-weighted distance, and give 1.40 eV to phonons, so the emission peaks at 4.46 eV. Of that relaxation, 0.40 eV is the correction for the cell's size, mostly for the ions' polarisation beyond it. The motion and its forces are only those within the cell. By the forces that set off that motion, the phonons' mean energy is 52 meV, and so the Huang–Rhys factor is 27. That makes the band 0.64 eV wide at half its height in the cold, and 0.73 eV at 300 K. The two states' parabolas cross 3.5 eV up, which is the classical barrier to capture without light. Any error in DD-RSH-CAM's gap passes into these energies. This capture is at the level (+1/0), 5.86 eV above the valence-band top and 0.68 eV below the conduction-band bottom. That isn't among the levels above, since the state at a charge of +1 misses being stable by 0.06 eV where it comes nearest. In that state, with one unpaired electron and 62% of the atoms' spin on one Ta, it has 6 O at 2.09 to 2.26 Å, where Li had 6 O at 2.06 to 2.29 Å."]}, "run_times": ["HSE06 single point, with a search for lower states, in our DFT code (80 atoms): 482 s on 8 vCPUs (AMD EPYC).", "HSE06 relaxation, with a search for lower states, in our DFT code, 4 runs (80 atoms): 239 to 2,429 s each on 8 vCPUs (AMD EPYC, Intel Xeon).", "HSE06 band edges of the host in our DFT code (10 atoms): 16 s on 16 vCPUs (AMD EPYC).", "HSE06 relaxation of the host's own cell in our DFT code (10 atoms): 72 s on 8 vCPUs (Intel Xeon).", "HSE06 band edges of the host in our DFT code (10 atoms): 183 s on 8 vCPUs (Intel Xeon).", "DD-RSH-CAM single point, with a search for lower states, in our DFT code, 2 runs (80 atoms): 613 to 850 s each on 8 vCPUs (AMD EPYC, Intel Xeon).", "DD-RSH-CAM relaxation, with a search for lower states, in our DFT code, 4 runs (80 atoms): 610 to 2,636 s each on 8 vCPUs (AMD EPYC).", "DD-RSH-CAM band edges of the host in our DFT code (10 atoms): 32 s on 16 vCPUs (AMD EPYC).", "DD-RSH-CAM relaxation of the host's own cell in our DFT code (10 atoms): 115 s on 8 vCPUs (AMD EPYC).", "DD-RSH-CAM band edges of the host in our DFT code (10 atoms): 120 s on 8 vCPUs (AMD EPYC).", "HSE06 single point of a reference in our DFT code, 2 runs (1 atoms): 10 to 26 s each on 8 vCPUs (AMD EPYC).", "r²SCAN single point, with a search for lower states, in our DFT code, 4 runs (80 atoms): 76 to 177 s each on 8 vCPUs (Intel Xeon).", "r²SCAN single point of a reference in our DFT code, 2 runs (1 atoms): 3 to 4 s each on 8 vCPUs (AMD EPYC)."]}